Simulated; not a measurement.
{"defect": "interstitial O", "place": "1.4 Å from the electrode's outer plane at interface 1", "stack": "amorphous Al₂O₃ between W(110) electrodes with 6.2 more O per nm²", "series": ["Interstitial O, in a stack of amorphous Al₂O₃ between W(110) electrodes with 6.2 more O per nm², by its depth", "Interstitial O at the interface, for amorphous Al₂O₃ between electrodes, by the electrode", "Interstitials at interface 1, in a stack of amorphous Al₂O₃ between W(110) electrodes with 6.2 more O per nm², by the element"], "model": "The clean cell has 259 atoms and an area of 114 Å², with sides of 10.4 and 11.0 Å. It repeats the electrode and the oxide with no vacuum, so it's a shorted capacitor with two interfaces, whose outer planes of metal are 19.1 Å apart. The electrode is 5 atomic planes of bcc W(110). It has r²SCAN's lattice. The oxide has 7 O atoms beyond its formula for each interface. So thin a glass lies partly in layers along the electrodes. The learned potential PET-MAD melted the oxide and cooled it over 19 ps to its bulk's density, with springs that kept the electrode whole and the layers from mixing. r²SCAN took the lowest of 3 such stacks, tried 14 local disturbances on it (none of the last round lowered it by over 0.06 eV), and relaxed its atoms and period. It is one model, and a real interface has many structures. A barrier comes from a straight line through the oxide's inner potentials, extended towards the metal, though in a glass they can bend. ", "method": "Plane-wave PAW DFT, with waves that fade out about a cutoff of 510 eV and end at 561, a shifted 2×2×1 k-mesh and 0.2 eV of Gaussian smearing, extrapolated to none. The meta-GGA r²SCAN relaxed all the atoms. The screened hybrid HSE06, the meta-GGA LAK and the GGA PBEsol are single points on its structures. Each functional's last run had a search for lower electronic states, and a free spin unless a note says otherwise. A hybrid gives the oxide the widest gap of these, and is the least suited to the metal. The learned potential PET-MAD tried it in 14 voids of this region, and relaxed 30 more starts around the best. r²SCAN relaxed 4 of the resulting forms. Before r²SCAN's lowest form was chosen, another learned potential relaxed 64 distortions of the best so far, and r²SCAN relaxed 1 of the new forms that it gave. The lattice is the clean stack's. Every formation energy includes r²SCAN's step to a 4×4×1 mesh, which is +0.01 eV. The oxide's band edges are its bulk's in the same functional, lined up by the potential at its inner atoms. A glass's lie in the tails of its bands. The cell is neutral, so any charge on the defect comes from the electrodes, whose Fermi level sets it. Every value is for this cell's 8.8 × 10¹³ defects per cm², with no correction to a lone defect. Inside the oxide that density favours smaller charges, lowers a positive defect's levels and raises a negative one's. No value has vibrations or temperature.", "known_errors": "Against 10 measured barriers for electrons, in stacks with stoichiometric interfaces, HSE06 was 1.34 eV off on average (42% of their size), mostly too low. That failed our check, as it did no better between like cases than predicting no change. Against 8 measured barriers for electrons, in stacks with oxidised interfaces, HSE06 was 0.80 eV off on average (25% of their size), mostly too low. That failed our check, as it did no better between like cases than predicting no change. A defect's shift of the barrier had the measured sign in 9 of 9 cases in HSE06, as a median over sites, though 7 of those medians were under 0.1 eV. No formation energy or size of a shift was checked. Where this model's barriers differ from a real gate's, a defect inside the oxide can take another charge there, and its energy differs by about its charge times that. In r²SCAN, doubling the cell's area (at one k-point) lowered the formation energies of charged defects inside the oxide by 0.07 to 0.21 eV in HfO₂ (four cases, averaging 3.5% of their mean size) and by 0.4 to 0.5 eV in SiO₂ (three, 23%). It moved two in amorphous Al₂O₃ by −0.1 and +0.7 eV, the second of which had rebuilt the small cell's glass, and two at an interface by up to 0.06 eV. A harder search, from other random starts, agreed within 0.02 eV in 22 of 23 sampled cases, and lowered one O vacancy in a glass by 1.4 eV (23%). Both used only PET-MAD. Further starts from another learned potential lowered 5 of 50 cases by over 0.1 eV, by a median of 0.4 eV (19%) and up to 4.8, and the method says whether this case had those. No search annealed, so a lower form can still be missed, above all in a glass.", "notes": ["In HSE06 and LAK the program warned that some Bader basins are unstable, as they can be in a metal, so those atoms' charges are less sure."], "conventions": "A formation energy exchanges atoms with O₂ molecules. Edges and peaks count from the Fermi level, and the near atoms' places from the defect, with z rising through the oxide from interface 1 to 2. The barrier runs from the Fermi level to the oxide's conduction edge. The bands' shift fades towards a far electrode because the two are shorted. The barrier's shift follows that of the bands back to the nearer interface, and a positive one raises the electrode's effective work function. A peak is one in the density of Kohn–Sham states on the oxide's atoms near the defect, between −5 and +2.8 eV, and isn't a charge transition level. An orbital of both spins that lay wholly on those atoms would count as two states.", "formation_energy_eV": {"HSE06": -4.18, "LAK": -4.3, "r²SCAN": -4.41, "PBEsol": -4.37}, "electron_barrier_of_the_clean_interface_eV": {"HSE06": 1.41, "LAK": 1.11, "r²SCAN": 1.11, "PBEsol": 0.68}, "shift_of_that_barrier_eV": {"HSE06": 0.21, "LAK": 0.22, "r²SCAN": 0.2, "PBEsol": 0.17}, "agreement_of_the_functionals": {"formation_energy": "the same sign in all, with a spread of 0.23 eV, or 5% of its mean size", "shift_of_the_barrier": "the same sign in all, with a spread of 0.05 eV, or 25% of its mean size"}, "relaxed_structure": {"r²SCAN": {"bonds_angstrom": {"O260": {"W80": 2.06, "W76": 2.14, "W79": 2.17, "Al150": 2.17}}, "largest_move_of_a_host_atom_angstrom": {"within 5 Å": 0.3, "beyond": 0.09}, "near_atoms_angstrom": {"O260": [0.0, 0.0, 0.0], "W80": [0.97, -1.18, -1.38], "W76": [-1.62, -0.36, -1.36], "W79": [0.69, 1.47, -1.44], "Al150": [-0.11, -0.05, 2.17], "O121": [-1.42, 1.25, 1.92], "O247": [0.48, -2.67, 0.04], "O244": [-0.38, 2.69, -0.1], "O101": [2.63, -0.8, -0.12], "O210": [1.54, 1.12, 2.11], "O248": [-2.91, -0.13, 0.14], "O237": [1.12, -1.29, 2.37], "O214": [-1.62, -1.24, 2.24], "W72": [-1.83, 2.3, -1.58], "Al141": [-0.84, 2.82, 1.62], "Al167": [-2.77, 0.08, 1.93], "Al165": [1.9, -2.49, 1.32]}}}, "other_minima_without_the_electronic_search": {"r²SCAN": [{"eV_higher": 0.25, "bonded_to": "three W and one Al"}]}, "electrons": {"HSE06": {"oxide_edges_nearest_the_defect_in_the_clean_stack_eV": {"valence": -4.03, "conduction": 1.41}, "those_edges_as_the_layer_of_defects_shifts_them_eV": {"valence": -3.92, "conduction": 1.52}, "peaks_that_it_adds_in_that_gap": "none found", "bader_electrons_gained_by_the_electrode": -1.06, "bader_charges": {"O260": -1.26, "W80": 0.88, "W76": 0.71, "W79": 0.54, "Al150": 2.59}, "their_changes_from_the_clean_stack": {"W80": 0.34, "W76": 0.29, "W79": 0.27, "Al150": 0.01}, "spin_on_the_near_atoms_muB": 0.0, "shift_of_the_oxide's_bands_eV_by_distance_from_that_interface": {"4 Å": 0.12, "7 Å": 0.14, "10 Å": 0.12, "13 Å": 0.08, "15 Å": 0.04}}, "LAK": {"oxide_edges_nearest_the_defect_in_the_clean_stack_eV": {"valence": -3.38, "conduction": 1.11}, "those_edges_as_the_layer_of_defects_shifts_them_eV": {"valence": -3.26, "conduction": 1.22}, "peaks_that_it_adds_in_that_gap": "none found", "bader_electrons_gained_by_the_electrode": -1.09, "bader_charges": {"O260": -1.28, "W80": 0.88, "W76": 0.71, "W79": 0.53, "Al150": 2.61}, "their_changes_from_the_clean_stack": {"W80": 0.35, "W76": 0.29, "W79": 0.27, "Al150": 0.01}, "spin_on_the_near_atoms_muB": 0.0, "shift_of_the_oxide's_bands_eV_by_distance_from_that_interface": {"4 Å": 0.12, "7 Å": 0.15, "10 Å": 0.12, "13 Å": 0.08, "15 Å": 0.04}}, "r²SCAN": {"oxide_edges_nearest_the_defect_in_the_clean_stack_eV": {"valence": -3.26, "conduction": 1.11}, "those_edges_as_the_layer_of_defects_shifts_them_eV": {"valence": -3.16, "conduction": 1.21}, "peaks_that_it_adds_in_that_gap": "none found", "bader_electrons_gained_by_the_electrode": -1.04, "bader_charges": {"O260": -1.25, "W80": 0.86, "W76": 0.69, "W79": 0.52, "Al150": 2.6}, "their_changes_from_the_clean_stack": {"W80": 0.34, "W76": 0.29, "W79": 0.27, "Al150": 0.01}, "spin_on_the_near_atoms_muB": 0.0, "shift_of_the_oxide's_bands_eV_by_distance_from_that_interface": {"4 Å": 0.12, "7 Å": 0.13, "10 Å": 0.11, "13 Å": 0.08, "15 Å": 0.04}}, "PBEsol": {"oxide_edges_nearest_the_defect_in_the_clean_stack_eV": {"valence": -2.94, "conduction": 0.68}, "those_edges_as_the_layer_of_defects_shifts_them_eV": {"valence": -2.86, "conduction": 0.76}, "peaks_that_it_adds_in_that_gap": "none found", "bader_electrons_gained_by_the_electrode": -0.99, "bader_charges": {"O260": -1.19, "W80": 0.84, "W76": 0.67, "W79": 0.51, "Al150": 2.55}, "their_changes_from_the_clean_stack": {"W80": 0.33, "W76": 0.28, "W79": 0.26, "Al150": 0.01}, "spin_on_the_near_atoms_muB": 0.0, "shift_of_the_oxide's_bands_eV_by_distance_from_that_interface": {"4 Å": 0.09, "7 Å": 0.11, "10 Å": 0.1, "13 Å": 0.07, "15 Å": 0.03}}}, "run_times": ["survey of an interstitial's places with the learned potential PET-MAD (260 atoms): 174 s on 16 vCPUs (AMD EPYC).", "search of the defect's forms with the learned potential PET-MAD (260 atoms): 245 s on 16 vCPUs (Intel Xeon).", "relaxation with r²SCAN, 6 runs (259 to 260 atoms): 66 to 471 s each on 16 vCPUs (AMD EPYC, Intel Xeon).", "single point with r²SCAN, 4 runs (259 to 260 atoms): 133 to 818 s each on 32 vCPUs (AMD EPYC).", "relaxations with a learned potential, and not DFT (260 atoms): 15 s on one shared H100.", "single point with HSE06, 2 runs (259 to 260 atoms): 115 to 130 s each on one H200.", "single point with LAK, 2 runs (259 to 260 atoms): 511 to 1,173 s each on 32 vCPUs (AMD EPYC).", "single point with PBEsol, 2 runs (259 to 260 atoms): 203 to 328 s each on 32 vCPUs (AMD EPYC, Intel Xeon)."]}